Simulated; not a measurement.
{"formula": "CrRhO4", "space_group": "I4_1md", "property": "magnetocrystalline anisotropy and orbital moments", "method": {"name": "r²SCAN with spin–orbit coupling, by second variation with a local stand-in for r²SCAN's exchange–correlation kernel in the spins' response", "program": "dft", "known_error": "On 20 ferromagnetic metals in our tests, given their measured structures and orders, it had the measured easy direction for 15 and the anisotropy constant within a factor of two for 10, but another order can reverse its sign."}, "notes": ["The finest k-mesh has 2,744 points, with 76 empty bands and a smearing of 0.1 eV.", "An element's sites are numbered as they come in the structure.", "The remaining notes are on the crystal's structure and ground state.", "r²SCAN+U can choose the wrong magnetic order, or give one to a crystal that really has none."], "caution": "The crystal's structure or ground state is in some doubt; see the notes after the results.", "structure": {"cell": {"a": 6.315, "c": 6.009}, "sites": [["Cr", "4a", 0, 0, 0], ["Rh", "4a", 0, 0, 0.4958], ["O", "8b", 0, 0.1935, 0.7538], ["O", "8b", 0, 0.1976, 0.242]], "relaxed_in": "r²SCAN+U (U = 1 eV on Cr)", "starting_structure": "a calculated one from the Alexandria database"}, "values": {"anisotropy_constant_MJ_per_m3": null}, "ground_state": {"method": "r²SCAN+U", "program": "dft", "energy_above_hull_meV_per_atom": 1, "magnetic_order": "ferrimagnetic"}, "notes_on_the_results": {"notes": ["None of the figures below is given as a value, since it is an oxide or a halide that comes out as a metal, which is often false and then spoils the anisotropy.", "Spin–orbit coupling is added to the collinear state by second variation. In r²SCAN the spin moments within atomic spheres are Cr 1.85, Rh −0.46, O1 −0.17, O2 −0.15 μB. This calculation leaves out the U, so its moments and gap differ from the ground state's. The net spin moment gives μ₀M = 0.19 T. The magnetic atoms are taken to be those of Cr.", "The easy axis comes out as c. Spins at right angles to it, along a, cost 0.73 meV per magnetic atom more, so K = 1.96 MJ/m³, to within about 0.02 from the k-points and their smearing.", "Orbital moments within atomic spheres, in second variation, with the spins along c and then along a, and positive where parallel to the atom's spin: Cr −0.033 and −0.032; Rh 0.032 and 0.018; O1 0.009 and 0.004; O2 0.004 and 0.003 μB.", "The remaining notes are on the crystal's structure and ground state.", "The crystal comes out as a metal with its U, which suits insulators: a U favours moments, and an order of charges or orbitals that would open a gap can be missed.", "The ground state leaves out spin–orbit coupling, which is strong on Rh, and can change or remove the moments, and with them the order and any gap."]}, "run_times": {"this_property": ["r²SCAN single point with force-theorem magnetic anisotropy, 2 runs (12 atoms, 7×7×7 k-mesh, spin-polarised): 49 s and 2.5 min (14×14×14 k-mesh for the non-self-consistent bands) on 16 vCPUs (Intel Xeon).", "pymatgen, Ewald sums of magnetic dipoles: 1 s on 4 vCPUs (AMD EPYC).", "Together these used 54 vCPU-minutes."]}}